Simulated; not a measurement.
{"step": "HCOOH* → HCOO* + H*", "covered_by": "F*, 14 in the cell, or 12.8 a nm²", "face": "Ir(211)", "about": "Part of a network of reactions for the thermal atomic layer deposition of Ir on itself. The slab was cut from the crystal at rev-vdW-DF2's lattice (a = 3.859 Å), and is 8.5 Å thick, with its lowest 50% of atoms held. It has (111) terraces three atoms wide, between (100) steps. In rev-vdW-DF2's tests of this slab with Cl, CO and an adatom, a finer k-mesh than the energies' moved an energy of adsorption by up to 0.008 eV (0.4%), a wider cell (where the site was the same) by 0.009 eV (0.5%), and more held layers by 0.02 eV (1.2%), where the percentages are of those energies' mean size.", "method": "Plane-wave PAW DFT in our DFT code. rev-vdW-DF2 made the structures and vibrations, from starts that learned potentials proposed, and r²SCAN+rVV10, optB88-vdW and RPBE are single points on those structures. optB88-vdW is close kin to rev-vdW-DF2, so their agreement shows little. RPBE has no dispersion, so it binds large fragments too weakly, to the slab and to each other. A star marks what is adsorbed. Energies are electronic, with no zero-point energy unless they say so. PET-MAD ran with D3 dispersion. The slab is Ir72, with its lowest 36 atoms held, in a cell of 1.09 nm² by 25 Å, with a dipole correction. Its k-mesh is 2×2 shifted for structures and 3×3 shifted for energies, which are extrapolated from a Gaussian smearing of 0.2 eV. Each energy had a search for lower electronic states. rev-vdW-DF2's also tested for a magnet, and the other methods have spin only where it found one. In a bond or a structure the slab's atoms are marked (s) and the layer's (l), and z is from the slab's highest atom under the layer alone. Atoms count as bonded within 1.22 times the sum of their covalent radii plus 0.1 Å, and hollows of different stacking aren't told apart. Wavenumbers are with the slab held still, so by the reduced mass the stretch of a bond to one of its atoms is too low, by up to about half where that atom is much the lighter. The layer is held still too, so the stretch of a heavy atom's bond to one of its light atoms can be several times too low. The layer's copies are spectators, and whatever the equation names is added to them. Every structure has that same count, which stay whole on the slab but are arranged anew, and its energy is taken against the layer alone, as its own search arranged it, which needn't be the lowest way. What is added can squeeze the spectators into the rest of a small cell, which can cost more than on a wide face at this coverage. Only a metal atom that is added, bare or in a complex, may bond to spectators, and not if one of its ligands is their like. Any other bond to one counts as another species, and so as another step. Whether such a layer would form, or last at a process's temperature, isn't tested here. Each reactant and product is at its lowest found, in a cell of its own with the whole layer.", "the_layer_alone_in_rev-vdW-DF2": {"copies_by_their_bonds": {"F to 2 Ir": 8, "F to 1 Ir": 6}}, "search": "The learned potential PET-MAD began 18 scans and 40 guesses with the bonds half made, tried tops in 112 further arrangements of the spectators, and refined the lowest. DFT tried 2 of its lowest paths, and a lower one may exist. Moves between sites, of the spectators too, are taken to be faster than the step.", "known_errors": ["Against 15 barriers of small molecules on Ru, Rh, Ir and NiAl, derived from measurements (three are those of functionals that match molecular beams, one of them RPBE), the mean absolute error was 0.41 eV (46% of the mean size) in rev-vdW-DF2, 0.50 (55%) in r²SCAN+rVV10, 0.35 (39%) in optB88-vdW and 0.16 (18%) in RPBE. On average rev-vdW-DF2 put the 7 from the gas 0.56 eV (77%) too low, the 5 splittings on the surface 0.29 eV (31%) too low and the 3 recombinations 0.28 eV (22%) too high. In rev-vdW-DF2, 29 differences between them of over 0.2 eV (0.87 on average) were 58% off, and 86% had the right sign. So rev-vdW-DF2 missed our pass mark (0.2 eV and 25%, with differences under 50% off and 85% right in sign). RPBE met it. Trends between faces are barely tested. No measured case had a halogen, a precursor or a large ligand, or was on Mo or a silicide.", "That check is of clean faces. Among spectators only two values were checked, water's binding among O on Ru and CO's barrier to burning among O on Rh (with 0.44 of a layer, against the measured 0.5), and the mean absolute error was 0.18 eV (20% of the mean size) in rev-vdW-DF2, 0.33 (37%) in r²SCAN+rVV10, 0.18 (21%) in optB88-vdW and 0.27 (30%) in RPBE. These are too few for a pass.", "A lower arrangement may exist. A fragment that is no step's reactant has seldom had such a start.", "Of 161 random states and tops on covered faces, a search twice as long from another seed found one lower by over 0.1 eV for 29 (18%), by 1.12 eV at most, and only a higher one for 25. It found one for 1 of the 2 that had none.", "In 14 random cases with no spin in the narrower cells, VASP's r²SCAN+rVV10 gave the saddles' heights over their two ends within 0.008 eV of this program's on average (1.0% of their mean size), and 0.04 eV at worst."], "outcome": "The top is a saddle that was converged on DFT's forces, with a negative curvature along its mode. DFT relaxations from its two sides gave the structures before and after it. Those could stop at 0.05 eV/Å, so either may be a shelf and no true minimum.", "top_above_the_reactants_eV": {"covered": {"r²SCAN+rVV10": 1.57, "optB88-vdW": 2.02, "RPBE": 2.67}, "clean": {"rev-vdW-DF2": 0.24, "r²SCAN+rVV10": 0.28, "optB88-vdW": 0.24, "RPBE": 0.2}}, "top_above_the_free_molecule_eV": {"covered": {"r²SCAN+rVV10": 0.21, "optB88-vdW": 0.83, "RPBE": 2.44, "signs": "agree"}, "clean": {"rev-vdW-DF2": -0.87, "r²SCAN+rVV10": -1.07, "optB88-vdW": -0.89, "RPBE": -0.27}}, "top_above_the_products_eV": {"covered": {"r²SCAN+rVV10": 1.24, "optB88-vdW": 1.2, "RPBE": 1.26}, "clean": {"rev-vdW-DF2": 1.44, "optB88-vdW": 1.41, "RPBE": 1.33}}, "reaction_energy_eV": {"covered": {"rev-vdW-DF2": 0.75, "r²SCAN+rVV10": 0.33, "optB88-vdW": 0.81, "RPBE": 1.41, "range": "1.08 eV, 131% of their mean size (0.48 eV without RPBE)", "signs": "agree"}, "clean": {"rev-vdW-DF2": -1.2, "r²SCAN+rVV10": -1.36, "RPBE": -1.13}}, "rise_of_the_top_from_the_clean_face_eV": {"r²SCAN+rVV10": 1.28, "optB88-vdW": 1.72, "RPBE": 2.71, "signs": "agree"}, "rates": {"about": "By transition-state theory, at kT/h over the highest in free energy of the top and the two sides, with no tunnelling, diffusion or count of equivalent paths. Where two fragments meet, a constant is per site, and is to be multiplied by both coverages. The adsorbate's atoms vibrate harmonically on a rigid slab, with imaginary modes and those under 50 cm⁻¹ raised to that, which understates the entropy of what is loosely bound. They leave out the layer's own vibrations and the entropy of its arrangements.", "°C": [200, 300, 400], "forward": {"rev-vdW-DF2_zero_point_change_to_the_top_eV": -0.2, "rev-vdW-DF2_prefactor_over_the_top_at_300_°C_per_s": "3.4e+12", "log10_rate_constant_per_s": {"rev-vdW-DF2": [-5.9, -2.7, -0.3], "r²SCAN+rVV10": [-2.2, 0.4, 2.3], "optB88-vdW": [-6.9, -3.5, -1.0], "RPBE": [-13.9, -9.2, -5.9], "range": [11.7, 9.6, 8.2], "range_without_RPBE": [4.7, 3.9, 3.3]}}, "backward": {"rev-vdW-DF2_zero_point_change_to_the_top_eV": -0.09, "rev-vdW-DF2_prefactor_over_the_top_at_300_°C_per_s": "2.3e+13", "log10_rate_constant_per_s": {"rev-vdW-DF2": [1.7, 3.8, 5.3], "r²SCAN+rVV10": [1.1, 3.3, 4.9], "optB88-vdW": [1.5, 3.6, 5.1], "RPBE": [0.9, 3.1, 4.7], "range": [0.8, 0.7, 0.6], "range_without_RPBE": [0.6, 0.5, 0.4]}}, "from_the_gas": {"about": "Of an ideal gas that is trapped at every collision, and then either leaves or takes this step, on 15 sites a nm². It assumes a free way to where the path begins, which may be a ready hole in the layer, so the real chance may be orders of magnitude lower.", "collisions_per_site_and_s_at_10_Pa": [12000.0, 11000.0, 10000.0], "log10_chance_per_collision_if_the_way_in_is_free": {"rev-vdW-DF2": [-11.6, -10.3, -9.3], "r²SCAN+rVV10": [-5.6, -5.3, -5.1], "optB88-vdW": [-12.2, -10.8, -9.8], "RPBE": [-29.4, -25.0, -21.8], "range": [23.8, 19.7, 16.7], "range_without_RPBE": [6.6, 5.5, 4.7]}}}, "in_rev-vdW-DF2": {"apart": {"HCOOH*": "O to 1 Ir", "H*": "H to 2 Ir", "HCOO*": "O to 1 Ir (×2)"}, "along_the_path": {"before": {"eV_against_the_top_on_the_structures_mesh": -0.69, "parting_O4–H5_Å": 0.99, "bonded": "O to 1 Ir"}, "top": {"eV_against_the_top_on_the_structures_mesh": 0.0, "parting_O4–H5_Å": 1.4, "bonded": "O to 1 Ir; H to 1 Ir"}, "after": {"eV_against_the_top_on_the_structures_mesh": -0.83, "parting_O4–H5_Å": 2.56, "bonded": "O to 1 Ir (×2); H to 2 Ir"}}, "at_the_top": {"bonds_to_the_slab_Å": {"O1–Ir(s)": [2.1], "H5–Ir(s)": [1.77]}, "own_bonds_Å": {"O1–C2": 1.26, "C2–H3": 1.1, "C2–O4": 1.27}, "bader_charge_e": -0.11, "bader_charges_e": {"O1": -1.03, "C2": 1.56, "H3": 0.14, "O4": -1.03, "H5": 0.25}, "work_function_eV": {"the_layer_alone": 7.7, "with_it": 7.03}, "wavenumbers_cm-1": "878i 102 151 198 253 325 366 713 763 925 978 1285 1306 1495 2985", "to_the_nearest_spectators_Å": ["O4–F(l) 2.59", "O1–F(l) 2.65", "O1–F(l) 2.76"], "structure_Å": "O1 0.00 0.00 1.26; C2 -1.05 0.33 1.88; H3 -1.02 0.27 2.98; O4 -2.15 0.72 1.34; H5 -2.27 0.01 0.14; Ir(s) 0.25 0.32 -0.80; Ir(s) -2.24 -0.58 -1.53; F(l) -4.57 0.95 0.47; F(l) -0.32 -2.52 0.49; F(l) 2.04 -1.85 1.00"}}, "run_times": ["a search for a fragment's layers with the learned potential PET-MAD (98 atoms): 3,313 s on 16 vCPUs (AMD EPYC).", "anneals by molecular dynamics, and relaxations with a learned potential, and not DFT (86 atoms): 99 s on one shared H100.", "relaxations with a learned potential, and not DFT (86 atoms): 2 s on one shared H100.", "rev-vdW-DF2 relaxation of a slab in our DFT code, 5 runs (86 atoms): 66 to 153 s each on 16 vCPUs (AMD EPYC, Intel Xeon).", "rev-vdW-DF2 single point on a slab in our DFT code, with a search for lower electronic states, 3 runs (86 to 91 atoms): 36 to 457 s each on 16 vCPUs (AMD EPYC).", "a search for a fragment's poses with the learned potential PET-MAD (77 atoms): 428 s on 16 vCPUs (AMD EPYC).", "a search for a step's saddles with the learned potential PET-MAD, 2 runs (77 to 91 atoms): 1,632 to 1,756 s each on 16 vCPUs (AMD EPYC).", "a search for a fragment's poses among spectators with the learned potential PET-MAD (91 atoms): 489 s on 16 vCPUs (AMD EPYC).", "rev-vdW-DF2 search for a saddle and its ends in our DFT code, with the learned potential PET-MAD choosing the steps (91 atoms): 1,563 s on 16 vCPUs (Intel Xeon).", "r²SCAN+rVV10 single point on a slab in our DFT code, with a search for lower electronic states, 2 runs (86 to 91 atoms): 187 to 442 s each on 16 vCPUs (AMD EPYC, Intel Xeon).", "optB88-vdW single point on a slab in our DFT code, with a search for lower electronic states, 2 runs (86 to 91 atoms): 60 to 224 s each on 16 vCPUs (AMD EPYC, Intel Xeon).", "RPBE single point on a slab in our DFT code, with a search for lower electronic states, 2 runs (86 to 91 atoms): 53 to 121 s each on 16 vCPUs (AMD EPYC, Intel Xeon).", "rev-vdW-DF2 force constants of an adsorbate by finite differences in our DFT code (91 atoms): 563 s on 16 vCPUs (AMD EPYC)."]}